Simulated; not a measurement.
{"formula": "K2Y2TeS6", "space_group": "C2/m", "property": "refractive index and optical absorption", "method": {"name": "r²SCAN+rVV10 by independent particles, moved to HSE06's gap, without excitons, local fields, phonons or spin–orbit coupling", "program": "dft", "known_error": "In our tests on 54 crystals with direct gaps over 1.2 eV, it missed the refractive index measured below the gap by 3% on average, while Abbe numbers were about a quarter too high, and absorption near the edge was often only half the measured."}, "notes": ["If p, d or f levels of Te form a band edge, spin–orbit coupling mixes them, which can shrink the spread between polarisations.", "The onsets share the error of HSE06's gap. In our tests on 150 semiconductors to which it gave 1 to 4 eV, HSE06 missed the measured gap by 0.3 eV on average, and was up to about 1 eV too narrow in ionic ones.", "Coordinates of k are in the reciprocal axes of the conventional cell.", "The remaining notes are on the crystal's structure and ground state.", "The gap in r²SCAN+rVV10 is typically 20 to 30% too narrow, by our tests.", "With spin–orbit coupling a gap in r²SCAN+rVV10 is usually too narrow, so it needn't be nearer the real one than the gap without."], "caution": "Some of these results are doubtful; see the notes after them.", "structure": {"cell": {"a": 6.867, "b": 11.824, "c": 7.754, "beta": 107.17}, "sites": [["K", "4g", 0, 0.168, 0], ["Y", "4h", 0, 0.3337, 0.5], ["Te", "2c", 0, 0, 0.5], ["S", "4i", 0.257, 0, 0.3002], ["S", "8j", 0.2293, 0.1629, 0.6995]], "relaxed_in": "r²SCAN+rVV10", "starting_structure": "a calculated one from the Alexandria database"}, "values": {"refractive_index_at_long_wavelengths": 2.48, "electronic_permittivity": 6.17, "refractive_index_at_589_nm": 2.74, "refractive_index_at_589_nm_by_polarisation": {"perpendicular to the ab plane": 2.5, "along a": 2.85, "along b": 2.87}, "birefringence_at_long_wavelengths": 0.251, "birefringence_at_589_nm": 0.37, "abbe_number": 6.4, "onset_of_direct_absorption_at_1_per_μm_eV": 3.1, "onset_above_band_gap_eV": 0.05, "onset_of_direct_absorption_at_10_per_μm_eV": 3.15, "direct_absorption_at_589_nm_per_μm": 0, "efficiency_of_an_ideal_solar_cell_0.5_μm_thick_by_direct_absorption_percent": 3.4}, "ground_state": {"method": "r²SCAN+rVV10", "program": "dft", "energy_above_hull_meV_per_atom": 29, "magnetic_order": "none"}, "notes_on_the_results": {"notes": ["Every transition is moved up by 0.44 eV, which makes the least direct gap 3.10 eV, as in HSE06. The band gap in HSE06 is 3.06 eV, and without phonons nothing is absorbed between the two.", "The transition across r²SCAN+rVV10's least direct gap, at a point near k = (0.01, 0.47, −0.01), is allowed: its Kane energy 2|p|²/m is 1.94 eV, as a mean over polarisations.", "Some polarisation reaches 1 per μm at 3.10 eV, and at 3.19 eV all of them do, a spread of 0.09 eV. The first polarisation lies along b and the last at 7° from c, 90° apart.", "Up to 10 eV, the mean ε₂, smoothed by 0.1 eV, has peaks of 14 at 3.4 eV, 13 at 4.6 eV, 5.9 at 7.1 eV and 5.1 at 8.1 eV.", "Sunlight (AM1.5G) offers 1.6 mA/cm² above the band gap of 3.06 eV, of which a film 500 nm thick on a mirror, with no reflection at its front, absorbs 1.3. With only the radiative loss of a perfect absorber with that gap, a film's efficiency would be 3.4%.", "Spin–orbit coupling, which is left out, narrows the least direct gap by 0.24 eV, and may move the onsets by as much."]}, "run_times": {"this_property": ["HSE06 single point with band energies (11 atoms, 36 k-points, bands at 6 k-points): 23 s on 16 vCPUs (Intel Xeon).", "r²SCAN+rVV10 single point with independent-particle optics (11 atoms, 63 k-points, 110 bands, k·p interpolation between the k-points): 2.3 min on 4 vCPUs (Intel Xeon).", "r²SCAN+rVV10 single point with independent-particle optics (11 atoms, 63 k-points, 1 k-point for the optics, 34 empty bands): 53 s on 4 vCPUs (Intel Xeon).", "Together these used 19 vCPU-minutes."]}}